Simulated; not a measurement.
{"formula": "Ti5Ge3", "space_group": "P6_3/mcm", "property": "relaxed structure and ground state", "method": {"name": "rVV10", "program": "VASP 6.6.1", "in_general": "The crystal is relaxed with density functional theory in VASP, a plane-wave PAW code, using rVV10, a nonlocal van der Waals functional, with spin. DFT starts from a learned potential's guess (PET-MAD or PET-OMat) where that lies near the starting structure, and from the starting structure too where the guess goes far. A few collinear magnetic orders are tried wherever a moment survives, and the relaxation keeps the starting symmetry unless such an order lowers it. All this is at 0 K, for perfectly ordered crystals, without zero-point energy, spin–orbit coupling or a Hubbard U. VASP gives the energies, forces and stresses, and our own optimiser moves the atoms and the cell, with the stress corrected for the finite cutoff."}, "values": {"volume_Å3_per_atom": 16.39, "density_g_per_cm3": 5.79, "formation_energy_eV_per_atom": -0.614, "band_gap_eV": 0.0, "magnetic_order": "none"}, "structure": {"cell": {"a": 7.609, "c": 5.229}, "sites": [["Ti", "4d", "1/3", "2/3", 0], ["Ti", "6g", 0.2493, 0, 0.25], ["Ge", "6g", 0.6103, 0, 0.25]], "relaxed_in": "rVV10", "starting_structure": "a measured one from the Crystallography Open Database", "before_relaxation": {"space_group": "P6_3/mcm", "cell": {"a": 7.537, "c": 5.223}, "sites": [["Ti", "4d", "1/3", "2/3", 0], ["Ti", "6g", 0.23, 0, 0.25], ["Ge", "6g", 0.6, 0, 0.25]]}}, "measured": ["Measured at an unlisted temperature: a = 7.537 Å and c = 5.223 Å (Journal of Metals 3, 772, 1951; COD 1539020). The relaxed volume is 2.0% larger. In the measured cell, the relaxed fractional coordinates put every atom within 0.15 Å of its measured place."], "notes_on_the_results": {"notes": ["Relaxed Ti₅Ge₃: space group P6_3/mcm, 16 atoms in the primitive cell, 16.39 Å³ per atom, 5.79 g/cm³", "Neighbours: Ti1 has 8 Ti (2 at 2.61 and 6 at 3.19 Å) and 6 Ge at 2.69 Å. Ti2 has 5 Ge (2 at 2.60, 1 at 2.75 and 2 at 2.82 Å) and 10 Ti (4 at 3.19, 4 at 3.23 and 2 at 3.29 Å). Ge has 9 Ti at 2.60 to 2.82 Å and 2 Ge at 3.11 Å.", "DFT ends in this structure both from the starting structure and from a learned potential's guess.", "Formation energy: −0.614 eV per atom, from hcp Ti (space group P6_3/mmc) and Ge (space group Fd-3m).", "Magnetism: no moments. No lower state came from starting with parallel spins.", "Band gap (rVV10): none, so it is a metal. The density of states at the Fermi level, averaged over about 0.1 eV, is 0.65 per eV per atom."]}, "run_times": {"this_calculation": ["VASP, rVV10 single point, 5 runs (16 atoms): from 2.1 min (36 k-points, spin-polarised, light settings) to 3.7 min (216 k-points) on 32 vCPUs, summing to 14 min.", "The learned potential PET-OMat, finite-difference Hessian to precondition DFT's relaxation, 3 runs (16 atoms): 9 to 12 s each on 4 vCPUs (AMD EPYC), summing to 31 s.", "VASP, rVV10 relaxation, 3 runs (16 atoms): from 5.0 min (96 k-points, 4 steps) to 8.8 min (216 k-points, 3 steps) on 32 vCPUs, summing to 19 min.", "VASP, rVV10 single point with band energies (16 atoms, 200 k-points, bands at 68 k-points): 8.9 min on 32 vCPUs (AMD EPYC).", "Together these used 22 vCPU-hours."]}}